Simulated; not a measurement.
{"formula": "C10H10CuN2O4", "space_group": "P-1", "property": "orbital make-up of the electronic states", "method": {"name": "r²SCAN+rVV10, with Löwdin's projections of the states", "program": "our DFT code", "known_error": "In our tests on 61 crystals, our DFT code and VASP agreed within 0.05 eV on a centre and 1 point on a share nine times in ten, but another choice of orbitals often changes a share by 10 to 60% of itself, and typically moves a centre by 0.1 eV, or by 0.3 for an early metal's d and 0.7 for a metal's p."}, "notes": ["Our DFT code projects the states on free atoms' orbitals, made orthogonal by Löwdin's method, and our own script averages over energy, so counts and shares are approximate.", "A shell's centre is the mean energy of the middle 80% of its filled states, over all its element's atoms, and its marks are the means around their 10% and 90% points. Its count includes its share of the bonds, so a formally empty shell has one too.", "What a shell has below the lowest energy that is counted, as in the 2s bands of N, O and F, is left out, so its count can be short.", "Energies are from the valence-band top, and states are counted down to −12 eV. A shell may have gaps between its marks, so its centre is a mean and needn't be a level. Weight in a distant band can pull a mark far out, and the centre too.", "The shares of the highest filled and the lowest empty state are means over any states that are degenerate with them. Those within 0.3 eV can differ, since a flatter band nearby can outweigh that state.", "The rest of the states lies in shells that aren't named, such as most elements' outer s, or in no orbital, as between the atoms. Most metals' empty p shells aren't projected on, so their neighbours' counts and shares take in part of that weight.", "The remaining notes are on the crystal's structure and ground state.", "r²SCAN binds monovalent Cu in oxides too weakly against divalent Cu and the metal, by about 0.1 eV for each Cu atom in our test against measurement. So it makes Cu₂O unstable against CuO and Cu, though the real one is stable.", "Without a U, the gap in r²SCAN+rVV10 of a compound with moments on an open d shell can be several times too narrow.", "r²SCAN+rVV10 can choose the wrong magnetic order, or give one to a crystal that really has none."], "values": {"filled_shells": {"N 2p": {"electrons_per_atom": 3.3, "centre_eV": -4.36, "lower_mark_eV": -7.2, "upper_mark_eV": -2.3}, "H 1s": {"electrons_per_atom": 0.6, "centre_eV": -5.83, "lower_mark_eV": -8.7, "upper_mark_eV": -3.9}, "Cu 3d": {"electrons_per_atom": 9.2, "centre_eV": -2.24, "lower_mark_eV": -4.5, "upper_mark_eV": -0.6}, "C 2p": {"electrons_per_atom": 2.4, "centre_eV": -5.6, "lower_mark_eV": -8.5, "upper_mark_eV": -2.6}, "O 2p": {"electrons_per_atom": 4.7, "centre_eV": -4.23, "lower_mark_eV": -8.1, "upper_mark_eV": -1.4}}, "shares_within_0.3_eV_of_the_valence_band_top_percent": {"Cu 3d": 67, "N 2p": 12, "O 2p": 11, "C 2p": 3, "H 1s": 1, "the rest": 7}, "shares_within_0.3_eV_of_the_conduction_band_bottom_percent": {"Cu 3d": 61, "O 2p": 30, "C 2p": 4, "H 1s": 1, "the rest": 5}, "shares_of_the_highest_filled_state_percent": {"Cu 3d": 66, "N 2p": 12, "O 2p": 11, "C 2p": 3, "H 1s": 1, "the rest": 7}, "shares_of_the_lowest_empty_state_percent": {"Cu 3d": 60, "O 2p": 29, "C 2p": 4, "H 1s": 1, "the rest": 5}}, "structure": {"cell": {"a": 7.53, "b": 8.124, "c": 9.606, "alpha": 98.5, "beta": 111.82, "gamma": 92.07}, "sites": [["N", "2i", 0.1221, 0.1378, 0.2233], ["N", "2i", 0.2711, 0.4966, 0.8495], ["H", "2i", 0.0979, 0.7065, 0.0969], ["H", "2i", 0.1097, 0.4735, 0.3558], ["H", "2i", 0.163, 0.8667, 0.9128], ["H", "2i", 0.2653, 0.5062, 0.5484], ["H", "2i", 0.3437, 0.576, 0.4094], ["H", "2i", 0.4123, 0.1556, 0.3508], ["H", "2i", 0.3669, 0.8522, 0.2484], ["H", "2i", 0.4401, 0.8204, 0.0888], ["H", "2i", 0.4612, 0.6656, 0.2053], ["H", "2i", 0.5051, 0.3157, 0.1798], ["Cu", "2i", 0.0363, 0.0404, 0.3909], ["C", "2i", 0.018, 0.8236, 0.8978], ["C", "2i", 0.0172, 0.266, 1.0019], ["C", "2i", 0.142, 0.7243, 0.4649], ["C", "2i", 0.2078, 0.3173, 0.0296], ["C", "2i", 0.2234, 0.5601, 0.4449], ["C", "2i", 0.2457, 0.4141, 0.9298], ["C", "2i", 0.3047, 0.1874, 0.2492], ["C", "2i", 0.3303, 0.1258, 0.6904], ["C", "2i", 0.3559, 0.2768, 0.1554], ["C", "2i", 0.4709, 0.7997, 0.2045], ["O", "2i", 0.0822, 0.754, 0.5716], ["O", "2i", 0.1366, 0.8207, 0.3712], ["O", "2i", 0.2232, 0.0616, 0.7472], ["O", "2i", 0.2854, 0.1336, 0.5514]], "relaxed_in": "r²SCAN+rVV10", "starting_structure": "a measured one from the Crystallography Open Database"}, "ground_state": {"method": "r²SCAN+rVV10", "program": "our DFT code", "energy_above_hull_meV_per_atom": 233, "magnetic_order": "antiferromagnetic"}, "notes_on_the_results": {"notes": ["The remaining notes are on the crystal's structure and ground state.", "Its volume ends 8% smaller than in the measured structure from which it began. The calculation leaves out thermal and zero-point expansion."]}, "run_times": {"this_property": ["Our DFT code, r²SCAN+rVV10 single point with density of states (54 atoms, 48 k-points, 392-point k-mesh for the density of states, spin-polarised): 13 min on 16 vCPUs (AMD EPYC)."]}}